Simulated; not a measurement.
{"formula": "Tl3VSe4", "space_group": "I-43m", "property": "point defect", "of": {"defect": "Tl on Se's site"}, "method": {"name": "HSE06 supercell at one k-point, with the atoms held where r²SCAN+rVV10 left them after a search in PBEsol, and corrected for its size", "program": "VASP 6.6.1, with our DFT code for the band gap and the permittivities, and pydefect 0.10.1 for the correction"}, "notes": ["Charges from +3 to −3 were calculated, in a supercell of 48 atoms whose images lie 10.9 Å apart. There, at one mean-value k-point, away from Γ, VASP relaxed 28 defect structures with PBEsol, and then, with r²SCAN+rVV10, the best at each charge that the defect held. A relaxation stops, often at its first step in the second functional, once it is predicted to gain under 4 meV more in the first or 8 meV in the second, and that gain is counted. One that runs out of steps may have up to 50 meV left. The size correction (after Kumagai and Oba) uses a static permittivity of 21.", "Each charge's spin was chosen at a k-point that splits degenerate levels, and in PBEsol unless another came close there, so a higher one may be the true one. Only the nearest neighbours are listed, so longer bonds may be left out.", "The remaining notes are on the crystal's structure and ground state.", "The gap in r²SCAN+rVV10 is typically 20 to 30% too narrow, by our tests."], "caution": "Some of these results are doubtful; see the notes after them.", "structure": {"cell": {"a": 7.729}, "sites": [["Tl", "6b", 0, 0.5, 0.5], ["V", "2a", 0, 0, 0], ["Se", "8c", 0.1703, 0.1703, 0.1703]], "relaxed_in": "r²SCAN+rVV10", "starting_structure": "a calculated one from the Materials Project"}, "values": {"host_band_gap_eV": 2.3, "stable_charges": null, "transition_levels": [{"charges": "+2/+1", "above_valence_band_eV": null, "below_conduction_band_eV": null}, {"charges": "+1/-1", "above_valence_band_eV": null, "below_conduction_band_eV": null}, {"charges": "-1/-2", "above_valence_band_eV": null, "below_conduction_band_eV": null}]}, "ground_state": {"method": "r²SCAN+rVV10", "program": "our DFT code", "energy_above_hull_meV_per_atom": 0, "magnetic_order": "none"}, "notes_on_the_results": {"notes": ["VASP then ran HSE06 on six of the defect's structures and on the perfect cell, with the atoms held. Those are the states that were stable in r²SCAN or might become so, and the hybrid hasn't tested any other charge. The valence-band top is the perfect cell's highest level, moved by r²SCAN's step from its k-point to the true top, and the gap of 2.3 eV is HSE06's by our DFT code. These values leave out spin–orbit coupling, which narrows the ground state's gap by 0.02 eV.", "A carrier that is widely spread in r²SCAN isn't shown to be localised in the hybrid. In so small a cell its exchange with itself and the size correction then make its level too deep, so that isn't settled.", "As the Fermi level rises through the gap, the defect's charge seems to go from +2 to +1, then −1, then −2. (+2/+1) isn't settled, and came out 0.98 eV above the valence-band top and 1.32 eV below the conduction-band bottom. (+1/−1) isn't settled, and came out 1.83 eV above the valence-band top and 0.47 eV below the conduction-band bottom. It takes more than one electron at once (negative U), and there the charge 0 lies 0.35 eV higher. (−1/−2) isn't settled, and came out 1.95 eV above the valence-band top and 0.35 eV below the conduction-band bottom.", "Counting from the valence-band top, the study from r²SCAN+rVV10's energies, in the same gap, has (+2/+1) at 1.08 eV; (+1/0) at 2.04 eV; (0/−2) at 2.11 eV. Not all of that study's levels are settled.", "At a charge of −2, with one unpaired electron and 81% of the atoms' spin on three V, it has 1 V at 2.86 Å and 3 Tl at 3.18 to 3.23 Å, where Se had 1 V at 2.28 Å and 3 Tl at 3.16 Å, and lies 0.4 Å off the site. At a charge of −1, with two unpaired electrons and 82% of the atoms' spin on two V, it has 1 V at 2.89 Å and 3 Tl at 3.22 to 3.28 Å, where Se had 1 V at 2.28 Å and 3 Tl at 3.16 Å, and lies 0.4 Å off the site. At a charge of +1, with two unpaired electrons and 70% of the atoms' spin on two V, it has 3 Se at 3.07 to 3.23 Å, 1 V at 3.14 Å and 3 Tl at 3.50 to 3.52 Å, where Se had 1 V at 2.28 Å and 3 Tl at 3.16 Å, and lies 1.0 Å off the site, and one V atom has moved 1.8 Å away from the defect's site. At a charge of +2, with one unpaired electron and 72% of the atoms' spin on two V, it has 3 Se at 3.04 to 3.30 Å, 1 V at 3.21 Å and 3 Tl at 3.46 to 3.53 Å, where Se had 1 V at 2.28 Å and 3 Tl at 3.16 Å, and lies 0.9 Å off the site, and one V atom has moved 1.8 Å away from the defect's site.", "At a charge of 0 at least one starting structure didn't settle, or rearranged the whole cell, and is left out. At a charge of −2 the host's own atoms have taken moments in the hybrid, which the runs without spin lack. That can make it far too stable, so these levels and energies can't be trusted."], "on_the_method": {"known_error": "This sort of defect wasn't checked systematically, but donors' levels deeper than 0.1 eV were 0.3 eV from measured ones on average, and anion vacancies' 0.5 eV."}}, "run_times": {"this_property": ["Our DFT code, r²SCAN single point, 2 runs (8 atoms): 6 s (4×4×4 k-mesh) and 10 s (6×6×6 k-mesh) on 4 vCPUs (AMD EPYC).", "Our DFT code, r²SCAN single point with band energies, 2 runs (8 atoms, 4×4×4 k-mesh): 10 s (bands at 19 k-points) and 11 s (bands at 7 k-points) on 4 vCPUs (AMD EPYC).", "Our DFT code, HSE06 single point (8 atoms, 4×4×4 k-mesh): 25 s on 16 vCPUs (Intel Xeon).", "Our DFT code, r²SCAN single point with band energies (8 atoms, 5×5×5 k-mesh, bands at 4 k-points): 14 s on 4 vCPUs (Intel Xeon).", "Our DFT code, r²SCAN DFPT Γ-point phonons, permittivity and Born charges with their ground state (8 atoms, 4×4×4 k-mesh, further k-points of its own for the field's response): 1.7 min on 4 vCPUs (Intel Xeon).", "pydefect, finite-size charge corrections, 36 runs: 1 to 3 s each on 4 vCPUs, summing to 62 s.", "Its runs, timed or not, include those on the perfect crystal, and the semilocal search for the defect's structures."]}}